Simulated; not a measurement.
{"formula": "Ca(BH4)2", "space_group": "Fddd", "property": "dielectric response", "method": {"name": "r²SCAN perturbation theory, at 0 K", "program": "dft", "known_error": "In our tests against measurements, in r²SCAN, electronic permittivities of main-group and closed-shell compounds were typically 4% too high (65 crystals), and static ones under 20 were 4% off (85, mostly measured at room temperature)."}, "notes": ["The indices and the reflectance, at normal incidence, hold well below the gap and above the vibrations, and the polarisability is by Clausius and Mossotti's relation. A single permittivity is a mean over directions, and the single index and the reflectance follow from the mean electronic permittivity. The principal indices are listed lowest first, and the birefringence is their spread.", "Tensors have x along a and y in the plane of a and b, and a Born tensor is that of the atom at its site's listed position, with a row for each direction of the field. An element's sites are numbered in the structure's order.", "The listed frequencies are harmonic, at Γ and transverse, with each degenerate set given once, and a negative one is imaginary. Stability away from Γ wasn't calculated.", "The remaining notes are on the crystal's structure and ground state.", "The gap in r²SCAN is typically 20 to 30% too narrow, by our tests."], "caution": "Some of these results are doubtful; see the notes after them.", "values": {"static_permittivity": 5.58, "electronic_permittivity": 2.64, "ionic_permittivity": 2.94, "refractive_index": 1.63, "principal_refractive_indices": [1.605, 1.629, 1.645], "birefringence": 0.04, "reflectance_below_the_gap": 0.057, "electronic_polarisability_Å3_per_formula_unit": 8.81, "static_permittivity_tensor": [[4.47, 0, 0], [0, 6.88, 0], [0, 0, 5.4]], "electronic_permittivity_tensor": [[2.58, 0, 0], [0, 2.7, 0], [0, 0, 2.65]], "born_charges_e": [{"site": "Ca", "mean": 2.26, "tensor": [[2.07, 0, 0], [0, 2.43, 0], [0, 0, 2.29]]}, {"site": "B", "mean": 0.21, "tensor": [[0.22, -0.06, 0], [0, 0.21, 0], [0, 0, 0.2]]}, {"site": "H1", "mean": -0.35, "tensor": [[-0.42, 0.13, -0.16], [0.14, -0.2, 0], [-0.18, -0.02, -0.42]]}, {"site": "H2", "mean": -0.33, "tensor": [[-0.21, 0.19, -0.04], [0.11, -0.51, 0.2], [0, 0.19, -0.26]]}], "infrared_active_frequencies_cm-1": [93, 182, 205, 229, 251, 317, 328, 443, 531, 570, 1065, 1070, 1108, 1212, 1217, 1235, 1331, 2352, 2365, 2386, 2429, 2447, 2471], "permittivity_that_each_adds": [0.45, 0.17, 0.63, 0.87, 0.18, 0.22, 0.25, 0.0, 0.01, 0.01, 0.0, 0.01, 0.01, 0.03, 0.02, 0.01, 0.01, 0.01, 0.02, 0.0, 0.01, 0.02, 0.0], "other_optical_frequencies_cm-1": [-43, 106, 118, 170, 177, 237, 269, 272, 293, 312, 327, 371, 408, 508, 526, 564, 582, 1078, 1086, 1113, 1121, 1122, 1219, 1222, 1245, 1247, 1249, 1331, 1333, 1336, 2348, 2354, 2354, 2391, 2400, 2445, 2455, 2455, 2456, 2465], "highest_polar_longitudinal_frequency_cm-1": 2482}, "structure": {"origin_choice": 2, "cell": {"a": 7.351, "b": 8.746, "c": 12.969}, "sites": [["Ca", "8a", 0.125, 0.125, 0.125], ["B", "16g", 0.125, 0.125, 0.3487], ["H", "32h", 0.0119, 0.3719, 0.205], ["H", "32h", 0.1108, 0.0126, 0.4031]], "relaxed_in": "r²SCAN", "starting_structure": "a calculated one from the Materials Project"}, "ground_state": {"method": "r²SCAN", "program": "dft", "energy_above_hull_meV_per_atom": 0, "magnetic_order": "none"}, "notes_on_the_results": {"notes": ["Of the 2.94 that the ions add to the mean permittivity, 0.87 comes from the vibration at 229 cm⁻¹ (kinetic energy 43% B, 42% Ca and 15% H), 0.63 from that at 205 cm⁻¹ (45% H, 30% B and 26% Ca) and 0.45 from that at 93 cm⁻¹ (64% H and 29% B).", "The lowest optical vibration's kinetic energy is 48% H and 47% B, and the highest one's 90% H.", "The lowest frequency is too near zero to tell whether the crystal would distort, since for such a vibration a real one under 60 cm⁻¹ can't be told from an imaginary one.", "By site, the lowest vibration's kinetic energy is 47% B and 46% H2.", "The structure's symmetry forbids piezoelectricity.", "The remaining notes are on the crystal's structure and ground state.", "The crystal's relaxation began in space group Fdd2 with 22 atoms in the primitive cell, and ended within 0.03 Å of the higher symmetry of space group Fddd."]}, "run_times": {"this_property": ["r²SCAN DFPT Γ-point phonons, permittivity and Born charges with their ground state (22 atoms, 45 k-points, further k-points of its own for the field's response): 30 s on 16 vCPUs (AMD EPYC)."]}}